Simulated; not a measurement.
{"material": "amorphous NbTaO₅ on InP", "family": "amorphous insulators on silicon, germanium and other cubic channels", "design": {"channel": "InP", "host": "Ta", "guest": "Nb", "share": 0.5, "nitrogen": 0}, "what": "one cell of amorphous NbTaO₅", "formula": "Nb14Ta14O70", "method": "Quenched from the melt with the learned potential PET-MAD, which also gave the vibrations, and relaxed with its cell in r²SCAN (our DFT code). The gap with vibrations is from one snapshot, so its difference from the gap at rest is noisy. A gap is at Γ. It passes over one filled level for every 20 anions, and up to as many empty ones that are spread over fewer than ten atoms. Our DFT code is version 0.2.0, and VASP is version 6.6.1, in our patched build r10. PET-MAD gives forces in two ways, as the gradient of its energy and by a quicker direct prediction, which needn't agree with it. This cell was quenched with the gradient, and the glasses in the method's own check against measurements with the direct forces. The optical permittivity is from r²SCAN in VASP.", "check_against_measurements": {"summary": "This method failed its check, against internal photoemission from one group on 12 channels and photoemission from seven groups on silicon. Between channels, a change in the insulator's conduction edge over the channel's valence edge was 0.68 eV off (root mean square), where 0.5 was allowed and predicting no change gives 0.70. A change of insulator was 0.69 eV off for electrons, against 0.64, and 0.87 for holes, against 0.92. Without silica, both were about twice as far off as predicting no change. Against internal photoemission, the conduction edges of insulators other than silica lay 0.5 eV too low on silicon, on average, and 0.5 eV too high on germanium. Barriers for holes were 0.7 eV too high on average, and Al₂O₃'s and HfO₂'s on silicon 0.9 to 2.3 eV too high. Nine of the alloy channels weren't compared, SiGe among them. The channel's gap, which the barrier for electrons subtracts, is unchecked, as are the density, the permittivity and the bonds.", "properties": {}}, "caveats": ["By our own rule, a cell is partly crystallised if its cations' strongest Bragg peak is over half a perfect crystal's. Glassy ones have 0.15 to 0.4 of it, and some lie between.", "The hybrid's gaps of these glasses can miss those of real films by about 2 eV either way. Silica's is 9.9 eV against a measured 8.9 (Afanas'ev and Stesmans, 2000)."], "quench_ps": 14.4, "partly_crystallised": false, "density_g_cm3": 5.336, "optical_permittivity_zz": 4.204, "gap_ev": {"r2scan": 3.642, "hse06": 4.682, "dielectric_dependent_pbe0": 5.336, "dielectric_dependent_pbe0_with_vibrations": 4.961}, "cations": {"Nb": {"anions_around": 5.643, "median_bond_angstrom": 1.96}, "Ta": {"anions_around": 5.429, "median_bond_angstrom": 1.94}}, "largest_force_left_ev_angstrom": 0.046, "structure_from_learned_potential": {"lattice_angstrom": [[11.57, 0.0, 0.0], [0.0, 11.57, 0.0], [0.0, 0.0, 11.57]], "sites_fractional": [["Nb", 0.9668, 0.0894, 0.3496], ["Nb", 0.5622, 0.9858, 0.2071], ["Nb", 0.0214, 0.1512, 0.8383], ["O", 0.7413, 0.3309, 0.2327], ["Ta", 0.1977, 0.5349, 0.4305], ["O", 0.1133, 0.4605, 0.5435], ["O", 0.2512, 0.8452, 0.7098], ["Nb", 0.5225, 0.0269, 0.8897], ["O", 0.0419, 0.5697, 0.0011], ["O", 0.8747, 0.366, 0.5756], ["O", 0.1177, 0.8593, 0.9423], ["O", 0.1553, 0.4236, 0.3032], ["O", 0.1208, 0.0642, 0.3667], ["Nb", 0.5151, 0.4979, 0.438], ["O", 0.7026, 0.9388, 0.1412], ["O", 0.4126, 0.3773, 0.1783], ["O", 0.5054, 0.8413, 0.2269], ["O", 0.4365, 0.7097, 0.6778], ["O", 0.3849, 0.0334, 0.2932], ["O", 0.5867, 0.1711, 0.8804], ["O", 0.4703, 0.8821, 0.5259], ["O", 0.2204, 0.4106, 0.0657], ["Nb", 0.0164, 0.1957, 0.0894], ["O", 0.0901, 0.0679, 0.9943], ["Ta", 0.6524, 0.3329, 0.8695], ["O", 0.5457, 0.1826, 0.2172], ["Ta", 0.2537, 0.3364, 0.2121], ["Ta", 0.0197, 0.4298, 0.6882], ["O", 0.864, 0.6873, 0.4756], ["O", 0.1027, 0.2767, 0.9212], ["O", 0.4437, 0.6398, 0.1278], ["O", 0.5069, 0.6531, 0.3903], ["O", 0.895, 0.0882, 0.7399], ["O", 0.6327, 0.8925, 0.9129], ["O", 0.0082, 0.2626, 0.7069], ["Ta", 0.8407, 0.5201, 0.5103], ["Ta", 0.467, 0.1783, 0.3743], ["O", 0.1089, 0.6393, 0.3358], ["O", 0.342, 0.8156, 0.9329], ["O", 0.2632, 0.5655, 0.9053], ["Ta", 0.3398, 0.7959, 0.5783], ["O", 0.6659, 0.7125, 0.1035], ["O", 0.3219, 0.2408, 0.3391], ["O", 0.9624, 0.0517, 0.1692], ["Ta", 0.5799, 0.0031, 0.5631], ["Nb", 0.5311, 0.5837, 0.7368], ["Ta", 0.7374, 0.8281, 0.0127], ["Ta", 0.8829, 0.3971, 0.2269], ["O", 0.879, 0.9133, 0.9924], ["O", 0.4824, 0.4995, 0.5914], ["Nb", 0.5622, 0.6743, 0.2282], ["O", 0.9637, 0.4563, 0.8466], ["O", 0.1696, 0.2087, 0.1566], ["O", 0.601, 0.3366, 0.0339], ["O", 0.4688, 0.1282, 0.5284], ["O", 0.8953, 0.9396, 0.3658], ["Ta", 0.8779, 0.5481, 0.9724], ["Ta", 0.1496, 0.7412, 0.2143], ["O", 0.7539, 0.2823, 0.7527], ["O", 0.9092, 0.1738, 0.9595], ["O", 0.0007, 0.7771, 0.1458], ["O", 0.2793, 0.7971, 0.3069], ["O", 0.9296, 0.5625, 0.6457], ["O", 0.1531, 0.9174, 0.1939], ["Nb", 0.7938, 0.8207, 0.4236], ["O", 0.5939, 0.5084, 0.2523], ["Ta", 0.2512, 0.9556, 0.3351], ["O", 0.973, 0.3592, 0.0886], ["O", 0.7547, 0.45, 0.9219], ["O", 0.2525, 0.9209, 0.4915], ["O", 0.3615, 0.032, 0.8604], ["O", 0.5014, 0.0208, 0.0536], ["O", 0.544, 0.4165, 0.795], ["O", 0.6719, 0.6221, 0.7101], ["O", 0.1628, 0.441, 0.765], ["O", 0.91, 0.4756, 0.3678], ["O", 0.822, 0.6948, 0.9409], ["Ta", 0.8374, 0.1986, 0.6351], ["Nb", 0.1346, 0.4519, 0.9324], ["Nb", 0.0228, 0.9219, 0.0643], ["O", 0.4964, 0.6264, 0.896], ["O", 0.9207, 0.1513, 0.4878], ["O", 0.2295, 0.6724, 0.1022], ["O", 0.6854, 0.5058, 0.4842], ["O", 0.9548, 0.2389, 0.2636], ["O", 0.5924, 0.0368, 0.3688], ["O", 0.5537, 0.9934, 0.721], ["Nb", 0.5713, 0.3466, 0.1872], ["Nb", 0.3615, 0.6649, 0.9809], ["O", 0.6994, 0.7623, 0.3172], ["Nb", 0.2332, 0.9268, 0.8454], ["O", 0.7075, 0.8911, 0.5375], ["O", 0.8448, 0.529, 0.1329], ["O", 0.3487, 0.48, 0.4008], ["O", 0.2625, 0.668, 0.513], ["O", 0.1329, 0.0419, 0.7816], ["O", 0.5364, 0.33, 0.385], ["O", 0.7064, 0.1236, 0.5795]]}, "structure_after_r2scan": {"lattice_angstrom": [[11.645, -0.119, 0.047], [-0.119, 11.506, 0.039], [0.047, 0.039, 11.508]], "sites_fractional": [["Nb", 0.9675, 0.09, 0.3487], ["Nb", 0.5632, 0.9878, 0.2077], ["Nb", 0.0205, 0.149, 0.8376], ["O", 0.7422, 0.3335, 0.2377], ["Ta", 0.1992, 0.5298, 0.4276], ["O", 0.1142, 0.4551, 0.5422], ["O", 0.2531, 0.8424, 0.7115], ["Nb", 0.5198, 0.0247, 0.8907], ["O", 0.044, 0.5763, 0.9971], ["O", 0.8712, 0.3658, 0.5766], ["O", 0.124, 0.8603, 0.9479], ["O", 0.1543, 0.4177, 0.3016], ["O", 0.1194, 0.0646, 0.3695], ["Nb", 0.5144, 0.4963, 0.4392], ["O", 0.7017, 0.9422, 0.1392], ["O", 0.4153, 0.3724, 0.1703], ["O", 0.5055, 0.8418, 0.2303], ["O", 0.4336, 0.704, 0.6767], ["O", 0.3852, 0.0312, 0.2944], ["O", 0.5869, 0.1684, 0.8816], ["O", 0.4681, 0.8805, 0.5241], ["O", 0.219, 0.4146, 0.0661], ["Nb", 0.0173, 0.201, 0.0868], ["O", 0.0871, 0.0694, 0.9911], ["Ta", 0.6556, 0.3324, 0.8704], ["O", 0.5466, 0.1815, 0.2192], ["Ta", 0.2561, 0.3355, 0.21], ["Ta", 0.0193, 0.4307, 0.6886], ["O", 0.8606, 0.6893, 0.4791], ["O", 0.1016, 0.2774, 0.9213], ["O", 0.4439, 0.6421, 0.1278], ["O", 0.5067, 0.653, 0.3937], ["O", 0.8948, 0.0855, 0.7401], ["O", 0.6325, 0.8942, 0.9128], ["O", 0.0077, 0.2621, 0.7052], ["Ta", 0.8386, 0.5203, 0.5112], ["Ta", 0.4642, 0.176, 0.375], ["O", 0.1102, 0.6342, 0.3345], ["O", 0.3492, 0.8199, 0.9307], ["O", 0.2644, 0.5702, 0.903], ["Ta", 0.3392, 0.7918, 0.5788], ["O", 0.6665, 0.714, 0.1034], ["O", 0.321, 0.2383, 0.3381], ["O", 0.9658, 0.0528, 0.1703], ["Ta", 0.578, 0.0028, 0.5628], ["Nb", 0.5303, 0.5808, 0.7371], ["Ta", 0.7374, 0.8307, 0.0114], ["Ta", 0.8842, 0.3987, 0.2281], ["O", 0.8821, 0.9134, 0.9959], ["O", 0.48, 0.4931, 0.5931], ["Nb", 0.5607, 0.6768, 0.2296], ["O", 0.9651, 0.4554, 0.8475], ["O", 0.1706, 0.2081, 0.1531], ["O", 0.6115, 0.3342, 0.0369], ["O", 0.4667, 0.127, 0.5304], ["O", 0.894, 0.94, 0.3656], ["Ta", 0.8798, 0.5519, 0.9726], ["Ta", 0.1502, 0.7393, 0.2131], ["O", 0.7563, 0.2795, 0.755], ["O", 0.9089, 0.1722, 0.9598], ["O", 0.0012, 0.7745, 0.1471], ["O", 0.2778, 0.7983, 0.3054], ["O", 0.9315, 0.5623, 0.6447], ["O", 0.151, 0.9188, 0.1961], ["Nb", 0.791, 0.8211, 0.426], ["O", 0.5906, 0.5095, 0.2512], ["Ta", 0.2488, 0.9563, 0.338], ["O", 0.9731, 0.3639, 0.085], ["O", 0.7578, 0.4533, 0.9188], ["O", 0.2497, 0.9175, 0.4936], ["O", 0.3591, 0.0373, 0.8627], ["O", 0.4992, 0.0212, 0.0562], ["O", 0.5464, 0.4137, 0.7978], ["O", 0.6695, 0.6206, 0.7036], ["O", 0.1621, 0.445, 0.7643], ["O", 0.9101, 0.4789, 0.3688], ["O", 0.8234, 0.6976, 0.9396], ["Ta", 0.838, 0.197, 0.6351], ["Nb", 0.134, 0.4561, 0.9319], ["Nb", 0.0251, 0.9226, 0.0682], ["O", 0.4992, 0.6268, 0.8965], ["O", 0.9194, 0.1528, 0.4867], ["O", 0.2327, 0.6743, 0.1012], ["O", 0.6839, 0.5049, 0.4825], ["O", 0.9545, 0.2412, 0.2602], ["O", 0.5905, 0.0384, 0.3716], ["O", 0.547, 0.9912, 0.7211], ["Nb", 0.5731, 0.3474, 0.1892], ["Nb", 0.3644, 0.6686, 0.9792], ["O", 0.6987, 0.7627, 0.3176], ["Nb", 0.2335, 0.9294, 0.8442], ["O", 0.7029, 0.8902, 0.5385], ["O", 0.8459, 0.5314, 0.1333], ["O", 0.3491, 0.477, 0.3954], ["O", 0.2629, 0.6637, 0.5108], ["O", 0.1314, 0.0397, 0.7798], ["O", 0.535, 0.3296, 0.3836], ["O", 0.7053, 0.123, 0.5811]]}, "run_times": ["r²SCAN and HSE06 on the channel's crystal in our DFT code (8 atoms): 28 s on 16 vCPUs (AMD EPYC).", "melt and quench of the insulator on the channel with PET-MAD, 10 runs (233 atoms): 702 to 1,533 s each on 16 vCPUs (AMD EPYC, Intel Xeon).", "r²SCAN relaxation of the stack in our DFT code, 10 runs (233 atoms): 238 to 518 s each on 16 vCPUs (AMD EPYC, Intel Xeon).", "melt, quench and vibrations of the glass with PET-MAD, on its energy's gradient, 6 runs (98 atoms): 2,170 to 2,388 s each on 4 vCPUs (Intel Xeon).", "r²SCAN relaxation of the glass in our DFT code, 6 runs (98 atoms): 150 to 991 s each on 16 vCPUs (AMD EPYC, Intel Xeon).", "levels of the glass in our DFT code, once with HSE06 and twice with dielectric-dependent PBE0, 6 runs (98 atoms): 234 to 386 s each on 16 vCPUs (AMD EPYC)."]}